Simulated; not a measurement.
{"formula": "K2CdBrCl3", "space_group": "Immm", "property": "electric field gradients and quadrupole couplings", "method": {"name": "r²SCAN+rVV10", "program": "dft", "known_error": "In our tests on 74 crystals, 83 quadrupole couplings of various elements lay typically 10% from the measured ones, and within 25% four times in five, though small ones can be far off."}, "notes": ["The gradients are for atoms at rest. Vzz is the tensor's principal value of largest size. A coupling is the size of eQVzz/h, for the isotope's tabulated quadrupole moment Q (Stone, IAEA, INDC(NDS)-0833, 2021). A site's number counts its element's sites in the structure's order.", "The remaining notes are on the crystal's structure and ground state.", "The gap of a halide in r²SCAN+rVV10 is typically 25 to 35% too narrow, by our tests."], "values": {"sites": {"K": {"Vzz_1e21_V_per_m2": -1.17, "asymmetry": 0.26, "isotope": "39K", "quadrupole_coupling_size_MHz": 1.7, "highest_NQR_line_MHz": 0.86}, "Cd": {"Vzz_1e21_V_per_m2": -4.81, "asymmetry": 0.27}, "Br": {"Vzz_1e21_V_per_m2": 20.2, "asymmetry": 0.24, "isotope": "79Br", "quadrupole_coupling_size_MHz": 150, "highest_NQR_line_MHz": 75.9}, "Cl1": {"Vzz_1e21_V_per_m2": 10.2, "asymmetry": 0.26, "Vzz_axis": "along a (towards a neighbouring Cd)", "isotope": "35Cl", "quadrupole_coupling_size_MHz": 20.1, "highest_NQR_line_MHz": 10.2}, "Cl2": {"Vzz_1e21_V_per_m2": 7.42, "asymmetry": 0.04, "Vzz_axis": "along c (towards a neighbouring Cd)", "isotope": "35Cl", "quadrupole_coupling_size_MHz": 14.7, "highest_NQR_line_MHz": 7.33}}}, "structure": {"cell": {"a": 5.19, "b": 5.398, "c": 15.529}, "sites": [["K", "4i", 0, 0, 0.3605], ["Cd", "2a", 0, 0, 0], ["Br", "2d", 0.5, 0, 0.5], ["Cl", "2b", 0, 0.5, 0.5], ["Cl", "4i", 0, 0, 0.1663]], "relaxed_in": "r²SCAN+rVV10", "starting_structure": "a calculated one from the Alexandria database"}, "ground_state": {"method": "r²SCAN+rVV10", "program": "dft", "energy_above_hull_meV_per_atom": 72, "magnetic_order": "none"}, "notes_on_the_results": {"notes": ["By Löwdin's projections, Cl1's p orbital along the axis of Vzz holds 1.83 electrons, and the two across it 1.96 each on average; Cl2's p orbital along the axis of Vzz holds 1.84 electrons, and the two across it 1.96 each on average. These counts move charge from anions to cations, so they compare only between sites with like neighbours, and to about 0.03 electron. In our tests an imbalance of under 0.2 electron followed the gradient poorly."]}, "run_times": {"this_property": ["r²SCAN+rVV10 single point with electric field gradients (7 atoms, 200 k-points): 17 s on 4 vCPUs (Intel Xeon).", "r²SCAN+rVV10 single point (7 atoms, 200 k-points): 18 s on 4 vCPUs (Intel Xeon).", "Together these used 2.3 vCPU-minutes."]}}